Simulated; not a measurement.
{"series": "A metal's adatom takes a ligand from the terrace and desorbs (the metal and its face: Ti on Ti(0001); the element that it takes: Br; its other ligands, which are O atoms: 0; the atoms of that element on the cell's terrace: 1)", "what_changes": "the atoms of that element that it already has", "about": "These values are gathered from the members' own records, and the series may have further members that aren't given here. A pair of members is compared in the methods that have both. The methods disagree on it if two put it in opposite orders, each by more than any stated margin, and it's otherwise too close to tell if one is within that margin. Signs are counted likewise. A percentage is null where the mean size is within the margin. Agreement between methods doesn't show that they're right.", "quantities": [{"quantity": "the reaction energy of the ligand's uptake, to the lowest adsorbed product found, in eV", "methods_and_checks": ["Plane-wave PAW DFT on slabs in the DFT code, with no zero-point terms. A learned potential proposed the structures, r²SCAN+rVV10 converged them, and any other method is a single point on those. This sort of step hasn't been checked against measurements. In a related check of 14 measured bonds of H, O, Cl and I atoms to metals, r²SCAN+rVV10 overbound by a mean 12% (28% in the four with a halogen), where RPBE erred by 5%. The methods' agreement is therefore also counted without them."], "members": [{"member": "0", "note": "Its own record lists a doubt. One of its adsorbed product's ligands still sits in a hollow of the terrace.", "r²SCAN+rVV10": -0.03, "rev-vdW-DF2": 0.01, "RPBE": 0.0}, {"member": "1", "note": "Its own record lists a doubt.", "r²SCAN+rVV10": 0.07, "rev-vdW-DF2": -0.02, "RPBE": -0.05}, {"member": "2", "note": "Its own record lists a doubt.", "r²SCAN+rVV10": 0.32, "rev-vdW-DF2": 0.36, "RPBE": 0.3}, {"member": "3", "note": "No minimum of the adsorbed product was found."}], "agreement": {"margin": 0.03, "rev-vdW-DF2 against r²SCAN+rVV10": {"on_each_member's_sign": {"agree": 1, "disagree": 0, "too_close_to_tell": 2}, "on_each_pair's_order": {"agree": 2, "disagree": 0, "too_close_to_tell": 1}, "mean_difference": -0.00333, "mean_absolute_difference_as_percent_of_the_mean_size": 40.5, "mean_absolute_difference_in_changes_between_members_as_percent_of_their_mean_size": 37.1}, "RPBE against r²SCAN+rVV10": {"on_each_member's_sign": {"agree": 1, "disagree": 1, "too_close_to_tell": 1}, "on_each_pair's_order": {"agree": 2, "disagree": 1}, "mean_difference": -0.0367, "mean_absolute_difference_as_percent_of_the_mean_size": 40.5, "mean_absolute_difference_in_changes_between_members_as_percent_of_their_mean_size": 42.9}}}, {"quantity": "the desorption energy of the lowest adsorbed product found, in eV", "methods_and_checks": ["Plane-wave PAW DFT on slabs in the DFT code, with no zero-point terms. A learned potential proposed the structures, r²SCAN+rVV10 converged them, and any other method is a single point on those. This sort of step hasn't been checked against measurements. In a related check of 14 measured bonds of H, O, Cl and I atoms to metals, r²SCAN+rVV10 overbound by a mean 12% (28% in the four with a halogen), where RPBE erred by 5%. The methods' agreement is therefore also counted without them."], "members": [{"member": "0", "note": "Its own record lists a doubt. One of its adsorbed product's ligands still sits in a hollow of the terrace.", "r²SCAN+rVV10": 4.59, "rev-vdW-DF2": 4.94, "RPBE": 3.99}, {"member": "1", "note": "Its own record lists a doubt.", "r²SCAN+rVV10": 4.71, "rev-vdW-DF2": 5.06, "RPBE": 3.76}, {"member": "2", "note": "Its own record lists a doubt.", "r²SCAN+rVV10": 4.91, "rev-vdW-DF2": 5.06, "RPBE": 3.48}, {"member": "3", "note": "No minimum of the adsorbed product was found."}], "agreement": {"margin": 0.03, "all methods but RPBE": {"on_each_member's_sign": {"agree": 3, "disagree": 0}, "on_each_pair's_order": {"agree": 2, "disagree": 0, "too_close_to_tell": 1}}, "all methods": {"on_each_member's_sign": {"agree": 3, "disagree": 0}, "on_each_pair's_order": {"agree": 0, "disagree": 3}}, "rev-vdW-DF2 against r²SCAN+rVV10": {"on_each_member's_sign": {"agree": 3, "disagree": 0}, "on_each_pair's_order": {"agree": 2, "disagree": 0, "too_close_to_tell": 1}, "mean_difference": 0.283, "mean_absolute_difference_as_percent_of_the_mean_size": 6.0, "mean_absolute_difference_in_changes_between_members_as_percent_of_their_mean_size": 62.5}, "RPBE against r²SCAN+rVV10": {"on_each_member's_sign": {"agree": 3, "disagree": 0}, "on_each_pair's_order": {"agree": 0, "disagree": 3}, "mean_difference": -0.993, "mean_absolute_difference_as_percent_of_the_mean_size": 21.0, "mean_absolute_difference_in_changes_between_members_as_percent_of_their_mean_size": 259.4}}}, {"quantity": "the reaction energy, to the product in the gas, in eV", "methods_and_checks": ["Plane-wave PAW DFT on slabs in the DFT code, with no zero-point terms. A learned potential proposed the structures, r²SCAN+rVV10 converged them, and any other method is a single point on those. This sort of step hasn't been checked against measurements. In a related check of 14 measured bonds of H, O, Cl and I atoms to metals, r²SCAN+rVV10 overbound by a mean 12% (28% in the four with a halogen), where RPBE erred by 5%. The methods' agreement is therefore also counted without them."], "members": [{"member": "0", "note": "Its own record lists a doubt. One of its adsorbed product's ligands still sits in a hollow of the terrace.", "r²SCAN+rVV10": 4.56, "rev-vdW-DF2": 4.95, "RPBE": 3.99}, {"member": "1", "note": "Its own record lists a doubt.", "r²SCAN+rVV10": 4.78, "rev-vdW-DF2": 5.04, "RPBE": 3.7}, {"member": "2", "note": "Its own record lists a doubt.", "r²SCAN+rVV10": 5.24, "rev-vdW-DF2": 5.42, "RPBE": 3.78}, {"member": "3", "note": "Its value was withheld."}], "agreement": {"margin": 0.03, "all methods but RPBE": {"on_each_member's_sign": {"agree": 3, "disagree": 0}, "on_each_pair's_order": {"agree": 3, "disagree": 0}}, "all methods": {"on_each_member's_sign": {"agree": 3, "disagree": 0}, "on_each_pair's_order": {"agree": 1, "disagree": 2}}, "rev-vdW-DF2 against r²SCAN+rVV10": {"on_each_member's_sign": {"agree": 3, "disagree": 0}, "on_each_pair's_order": {"agree": 3, "disagree": 0}, "mean_difference": 0.277, "mean_absolute_difference_as_percent_of_the_mean_size": 5.7, "mean_absolute_difference_in_changes_between_members_as_percent_of_their_mean_size": 30.9}, "RPBE against r²SCAN+rVV10": {"on_each_member's_sign": {"agree": 3, "disagree": 0}, "on_each_pair's_order": {"agree": 1, "disagree": 2}, "mean_difference": -1.04, "mean_absolute_difference_as_percent_of_the_mean_size": 21.3, "mean_absolute_difference_in_changes_between_members_as_percent_of_their_mean_size": 130.9}}}]}